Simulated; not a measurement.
{"formula": "Y4AuSeS2", "space_group": "P2/m", "property": "Mössbauer parameters", "of": {"nucleus": "197Au"}, "method": {"name": "r²SCAN", "program": "dft", "known_error": "Those of linear gold(I) were 11 to 38% too small, and those of square-planar gold(III) up to 1.9 mm/s off, most of all where the measured one is near zero."}, "notes": ["Spin–orbit coupling is left out, which can move the gradients at and beside Au. In our tests it moved some heavy elements' by next to nothing, and Bi's in Bi₂Se₃ by over half.", "Where the asymmetry is near 1, the signs and Vzz's axis say little.", "The line was fitted to shifts from −1.47 to +2.45 mm/s, so one outside that range may be further off."], "values": {"sites": {"Au": {"isomer_shift_mm_per_s": null, "quadrupole_splitting_mm_per_s": 2.64, "Vzz_1e21_V_per_m2": 22.4, "asymmetry": 0.84, "Vzz_axis": "along b"}}}, "structure": {"cell": {"a": 7, "b": 3.942, "c": 7.063, "beta": 108.66}, "sites": [["Y", "2m", 0.2429, 0, 0.7376], ["Y", "2n", 0.25, 0.5, 0.2584], ["Au", "1a", 0, 0, 0], ["Se", "1e", 0.5, 0.5, 0], ["S", "1f", 0, 0.5, 0.5], ["S", "1g", 0.5, 0, 0.5]], "relaxed_in": "r²SCAN", "starting_structure": "a calculated one from the Alexandria database"}, "ground_state": {"method": "r²SCAN", "program": "dft", "energy_above_hull_meV_per_atom": 35, "magnetic_order": "none"}, "notes_on_the_results": {"notes": ["The parameters are for atoms at rest. Velocities are for the γ ray of 77.3 keV. The splitting has the sign of eQVzz, for the ground level's tabulated quadrupole moment Q of +547 mb (Stone, IAEA, INDC(NDS)-0833, 2021).", "At Au the isomer shift comes out as +8.38 mm/s.", "By Löwdin's projections in the DFT code, Au's d orbitals hold 9.55 electrons, and dxy + dx²−y² − (dxz + dyz)/2 − dz² is −0.01, with z along the axis of Vzz. These counts move charge from anions to cations, so they compare only between sites with like neighbours, and to about 0.03 electron. A positive imbalance makes Vzz more positive, but uneven p orbitals, which aren't counted, often outweigh it.", "The isomer shift is against a source in Pt, from the density at the nucleus by a straight line that is fitted to the measured shifts of 12 sites. It misses those by nearly a fifth of their range, so the shift isn't given as a value."]}, "run_times": {"this_property": ["r²SCAN single point with electric field gradients (8 atoms, 2,112 k-points): 83 s on 16 vCPUs (Intel Xeon).", "r²SCAN single point with electric field gradients on a coarser k-mesh as a check (8 atoms, 1,008 k-points): 3.1 min on 4 vCPUs (Intel Xeon).", "r²SCAN single point (8 atoms, 480 k-points): 12 s on 16 vCPUs (AMD EPYC).", "Together these used 38 vCPU-minutes."]}}